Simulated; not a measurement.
{"formula": "Ca2GeO4", "space_group": "P2_1/c", "property": "Bader charges", "method": {"name": "r²SCAN, with Bader's analysis of the density", "program": "our DFT code", "known_error": "In our tests on over 100 crystals, our DFT code's and VASP's mean charges of an element differed by 0.01 e in the median, and by about 0.3 e at most, in perchlorates, where our DFT code's match a calculation with all the electrons."}, "notes": ["A Bader charge is not an oxidation state: in a salt it's usually smaller, and in an alloy it also counts how the atoms share the space.", "Our own script averages the atoms' charges, and gives any maximum of the density on a bond between two like atoms of a non-metal or metalloid to those atoms.", "The remaining notes are on the crystal's structure and ground state.", "The gap in r²SCAN is typically 20 to 30% too narrow, by our tests."], "values": {"mean_charges_e": {"Ca": 1.61, "Ge": 2.37, "O": -1.4}, "mean_basin_volumes_Å3": {"Ca": 11.8, "Ge": 7.8, "O": 15.0}}, "structure": {"cell": {"a": 5.653, "b": 6.886, "c": 10.444, "beta": 116.07}, "sites": [["Ca", "4e", 0.0066, -0.0008, 0.2952], ["Ca", "4e", 0.2828, 0.6519, 0.5641], ["Ge", "4e", 0.3587, 0.2162, 0.5821], ["O", "4e", 0.1399, 0.1613, 0.1352], ["O", "4e", 0.2662, 0.5247, 0.0485], ["O", "4e", 0.2921, 0.1564, 0.9224], ["O", "4e", 0.3093, 0.7407, 0.7946]], "relaxed_in": "r²SCAN", "starting_structure": "a guess, made by putting other elements into another crystal's structure, and relaxing or resizing it with learned potentials"}, "ground_state": {"method": "r²SCAN", "program": "our DFT code", "energy_above_hull_meV_per_atom": 42, "magnetic_order": "none"}, "notes_on_the_results": {"notes": ["The remaining notes are on the crystal's structure and ground state.", "The crystal lies 42 meV per atom above another structure of this formula, a measured one (COD 2104154) in space group Pnma."]}, "run_times": {"this_property": ["Our DFT code, r²SCAN single point with Bader charges (28 atoms, 120 k-points): 17 s on 16 vCPUs (AMD EPYC)."]}}